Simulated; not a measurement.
{"formula": "C8H30N4O24Sc2", "space_group": "P-1", "property": "band gap", "method": {"name": "HSE06, without phonons or spin–orbit coupling, but for the values that name the coupling", "program": "dft", "known_error": "In our tests on crystals of molecules or rare-gas atoms, HSE06's gap was 2 to 4.6 eV narrower than our G₀W₀'s and 3.8 narrower than one measured band gap, though 0.3 above one edge of absorption."}, "notes": ["The nitrate ion also absorbs light near 4.1 eV, by an excitation within the ion, which a band gap leaves out (in water at 303 nm: Holliman et al., 2017, Sci. Rep. 7, 11105).", "HSE06's band edges were sought on its k-mesh, at points where the ground state's bands lie at or near their edges, and where its own levels pointed to a narrower gap. So a place that symmetry doesn't fix is usually taken from those bands, and is only rough.", "Coordinates of k are in the reciprocal axes of the conventional cell."], "values": {"band_gap_eV": 5.22, "gap_type": "indirect, but nearly direct", "valence_top_at": "near k = (0.21, 0.44, 0.43)", "conduction_bottom_at": "zone-boundary point k = (0.5, 0.5, 0)", "least_direct_gap_eV": 5.25, "least_direct_gap_at": "near k = (0.32, 0.44, 0.15)", "band_gap_with_spin_orbit_eV": 5.22}, "structure": {"cell": {"a": 7.513, "b": 9.183, "c": 9.665, "alpha": 85.24, "beta": 83.2, "gamma": 69.34}, "sites": [["N", "2i", 0.0321, 0.2437, 0.1277], ["N", "2i", 0.2708, 0.1453, 0.7972], ["H", "2i", 0.0111, 0.6178, 0.1794], ["H", "2i", 0.0993, 0.8565, 0.4059], ["H", "2i", 0.0806, 0.5239, 0.5993], ["H", "2i", 0.1294, 0.7888, 0.5824], ["H", "2i", 0.1826, 0.5979, 0.2663], ["H", "2i", 0.1796, 0.9601, 0.0817], ["H", "2i", 0.2326, 0.3545, 0.3797], ["H", "2i", 0.2634, 0.2596, 0.5465], ["H", "2i", 0.3183, 0.509, 0.6177], ["H", "2i", 0.3697, 0.9139, 0.4648], ["H", "2i", 0.3932, 0.8913, 0.1147], ["H", "2i", 0.3807, 0.3784, 0.8761], ["H", "2i", 0.4122, 0.869, 0.8259], ["H", "2i", 0.4399, 0.7348, 0.7223], ["H", "2i", 0.455, 0.7534, 0.3527], ["Sc", "2i", 0.3039, 0.6524, 0.9945], ["C", "2i", 0.1941, 0.7712, 0.4745], ["C", "2i", 0.222, 0.504, 0.5431], ["C", "2i", 0.2967, 0.3484, 0.4768], ["C", "2i", 0.3863, 0.791, 0.4563], ["O", "2i", 0.0012, 0.8434, 0.9552], ["O", "2i", 0.0893, 0.6192, 0.8662], ["O", "2i", 0.1517, 0.5834, 0.1732], ["O", "2i", 0.1679, 0.1016, 0.7335], ["O", "2i", 0.1679, 0.1968, 0.1967], ["O", "2i", 0.2109, 0.6208, 0.4334], ["O", "2i", 0.2304, 0.2883, 0.8172], ["O", "2i", 0.2838, 0.8624, 0.0984], ["O", "2i", 0.4038, 0.765, 0.8205], ["O", "2i", 0.4212, 0.0488, 0.8427], ["O", "2i", 0.4495, 0.4381, 0.91], ["O", "2i", 0.5014, 0.6966, 0.5603]], "relaxed_in": "r²SCAN+rVV10", "starting_structure": "a measured one from the Crystallography Open Database"}, "ground_state": {"method": "r²SCAN+rVV10", "program": "dft", "energy_above_hull_meV_per_atom": 382, "band_gap_eV": 3.88, "magnetic_order": "none"}, "notes_on_the_results": {"notes": ["Spin–orbit coupling doesn't change the gap in r²SCAN on this structure, and so is taken not to change HSE06's."]}, "run_times": {"this_property": ["HSE06 single point with band energies (68 atoms, 12 k-points, bands at 8 k-points): 46 s on 32 vCPUs (Intel Xeon).", "r²SCAN single point, 2 runs (68 atoms): 11 s (18 k-points) and 20 s (72 k-points) on 16 vCPUs.", "r²SCAN single point with band energies, 3 runs (68 atoms, 18 k-points): from 12 s (bands at 30 k-points) to 98 s (bands at 95 k-points) on 16 vCPUs, summing to 2.2 min.", "r²SCAN+SOC single point with band energies (68 atoms, 18 k-points, with a search for the band edges over many further k-points): 40 s on 16 vCPUs (Intel Xeon).", "Together these used 79 vCPU-minutes.", "Of these, the runs added for a study of the band edges with spin–orbit coupling (methods run: r²SCAN, r²SCAN+SOC) used 54 vCPU-minutes.", "A calculation may also rest on runs that weren't added for it."]}}